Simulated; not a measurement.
{"material": "Si/Si₀.₈₁₂₅Ge₀.₁₈₇₅ on Si₀.₈₁₂₅Ge₀.₁₈₇₅(001)", "family": "junctions of silicon, germanium and tin", "design": {"substrate": "Si0.8125Ge0.1875", "face": "001", "first": "Si", "second": "Si0.8125Ge0.1875"}, "junction": "Si/Si₀.₈₁₂₅Ge₀.₁₈₇₅ on Si₀.₈₁₂₅Ge₀.₁₈₇₅(001)", "substrate": "Si0.8125Ge0.1875", "face": "001", "method": "VASP. Each layer is strained to the substrate's lattice and relaxed in r²SCAN+rVV10. Its band edges are HSE06's, plus the shift that spin–orbit coupling gives the valence edge in r²SCAN. A superlattice of the two, relaxed in r²SCAN, lines them up. An alloy's conduction edge is the centre of its lowest unfolded valley. Its valence edge comes from the centre of its cell's three top levels, split again by the standard three-band formula, with its parents' calculated splitting under this strain and the cell's own strength of spin–orbit coupling.", "check_against_measurements": {"summary": "Against 19 measured junctions on (001), the barrier for holes missed by 0.10 eV on average, which passed narrowly. Most were measured by only one laboratory each, 17 have pure silicon as one side, and only three differ in tin, by up to 10%. The four barriers for electrons all join silicon to alloys with at most 35% germanium, so those in germanium-rich or tin alloys are unchecked, as are junctions of germanium with its tin alloys, the (110) face and the gaps.", "properties": {"barrier for holes": {"bar": "met", "least_change_taken_as_resolved": "0.2 eV"}, "barrier for electrons": {"bar": "missed, with only four measured junctions against the six needed, though those were 0.05 eV off on average", "least_change_taken_as_resolved": "0.2 eV"}}}, "limits": "The atoms are at rest and the interfaces abrupt. Each layer is taken as coherent and uniform, whether or not it could be grown so. This method's gaps are mostly too small, by up to about 0.3 eV in cubic III–V compounds, 0.5 in cubic II–VI ones and 0.9 in ZnO, so it can close a narrow gap that is really open. Against the centre of the top levels in cells of 256 atoms, in r²SCAN without spin–orbit coupling, an alloy's valence edge was mostly within 0.04 eV, but up to 0.12 too low in alloys of very unlike anions, whose highest, partly localised level lay up to 0.18 above it. The small cell also mixes the valleys, so the conduction edge can lie 0.3 eV above the cell's lowest level, and is then uncertain by about 0.1.", "definition": "A barrier is the step in energy that a carrier meets in passing from the first layer into the second, as the mean of the superlattice's two interfaces. For electrons it is the second layer's conduction edge less the first's, and for holes the first layer's valence edge less the second's.", "barriers_eV": {"HSE06": {"electrons": 0.146, "holes": -0.077}, "HSE06 with spin–orbit coupling": {"electrons": 0.146, "holes": -0.107}}, "alignment_as_calculated": "of type II, with electrons in the first layer and holes in the second, whose edges lie 0.89 eV apart, though its smaller barrier is near enough to zero for the method's error to change the type", "first_layer": {"material": "Si", "cell": "four atoms", "unstrained_a_by_Vegards_law_A": 5.432, "mean_strain_in_plane_percent": 0.75, "strain_along_growth_axis_percent": -0.59, "mean_tensile_stress_in_plane_GPa": 1.4, "mean_bond_lengths_A": {"Si–Si": 2.359}, "band_gap_eV": {"HSE06": 1.005, "HSE06 with spin–orbit coupling": 1.001}, "HSE06_valleys_above_conduction_edge_eV": {"Δ": [0.12, 0.12, -0.0], "X": [0.27, 0.27, 0.16], "L": [1.12, 1.12, 1.12, 1.12], "Γ": [2.21]}, "r2SCAN_splitting_of_top_two_valence_bands_eV": 0.088, "structure_before_relaxing": {"cell_A": [[3.87, 0.0, 0.0], [0.0, 3.87, 0.0], [0.0, 0.0, 5.394]], "symbols": ["Si", "Si", "Si", "Si"], "positions_A": [[0.0, 0.0, 0.674], [1.935, 0.0, 2.023], [1.935, 1.935, 3.371], [0.0, 1.935, 4.72]]}, "structure_after_relaxing": {"cell_A": [[3.87, 0.0, 0.0], [0.0, 3.87, 0.0], [0.0, 0.0, 5.4]], "symbols": ["Si", "Si", "Si", "Si"], "positions_A": [[-0.0, 0.0, 0.675], [1.935, -0.0, 2.025], [1.935, 1.935, 3.375], [0.0, 1.935, 4.725]]}}, "second_layer": {"material": "Si0.8125Ge0.1875", "cell": "one special quasirandom structure of 32 atoms", "unstrained_a_by_Vegards_law_A": 5.473, "mean_strain_in_plane_percent": 0.0, "strain_along_growth_axis_percent": -0.16, "mean_tensile_stress_in_plane_GPa": 0.2, "mean_bond_lengths_A": {"Ge–Ge": 2.431, "Si–Ge": 2.388, "Si–Si": 2.356}, "band_gap_eV": {"HSE06": 1.073, "HSE06 with spin–orbit coupling": 1.04}, "HSE06_valleys_above_conduction_edge_eV": {"Δ": [0.03, 0.03, 0.0], "X": [0.12, 0.12, 0.11], "L": [0.87, 0.86, 0.86, 0.87], "Γ": [2.11]}, "splitting_of_top_two_valence_bands_from_its_parents_under_this_strain_eV": 0.0, "small_cells_own_highest_level_above_the_valence_edge_eV": 0.003, "structure_before_relaxing": {"cell_A": [[7.74, 0.0, 0.0], [0.0, 7.74, 0.0], [0.0, 0.0, 10.946]], "symbols": ["Si", "Si", "Si", "Si", "Si", "Si", "Ge", "Si", "Si", "Ge", "Si", "Si", "Si", "Si", "Si", "Si", "Si", "Ge", "Ge", "Si", "Si", "Si", "Si", "Ge", "Si", "Si", "Si", "Si", "Si", "Si", "Si", "Ge"], "positions_A": [[0.0, 0.0, 0.684], [1.935, 0.0, 2.052], [1.935, 1.935, 3.421], [0.0, 1.935, 4.789], [0.0, 0.0, 6.157], [1.935, 0.0, 7.525], [1.935, 1.935, 8.894], [0.0, 1.935, 10.262], [0.0, 3.87, 0.684], [1.935, 3.87, 2.052], [1.935, 5.805, 3.421], [0.0, 5.805, 4.789], [0.0, 3.87, 6.157], [1.935, 3.87, 7.525], [1.935, 5.805, 8.894], [0.0, 5.805, 10.262], [3.87, 0.0, 0.684], [5.805, 0.0, 2.052], [5.805, 1.935, 3.421], [3.87, 1.935, 4.789], [3.87, 0.0, 6.157], [5.805, 0.0, 7.525], [5.805, 1.935, 8.894], [3.87, 1.935, 10.262], [3.87, 3.87, 0.684], [5.805, 3.87, 2.052], [5.805, 5.805, 3.421], [3.87, 5.805, 4.789], [3.87, 3.87, 6.157], [5.805, 3.87, 7.525], [5.805, 5.805, 8.894], [3.87, 5.805, 10.262]]}, "structure_after_relaxing": {"cell_A": [[7.74, 0.0, 0.0], [0.0, 7.74, 0.0], [0.0, 0.0, 10.929]], "symbols": ["Si", "Si", "Si", "Si", "Si", "Si", "Ge", "Si", "Si", "Ge", "Si", "Si", "Si", "Si", "Si", "Si", "Si", "Ge", "Ge", "Si", "Si", "Si", "Si", "Ge", "Si", "Si", "Si", "Si", "Si", "Si", "Si", "Ge"], "positions_A": [[0.023, -0.006, 0.663], [1.927, -0.001, 2.06], [1.932, 1.911, 3.44], [0.024, 1.934, 4.81], [-0.003, -0.007, 6.142], [1.928, -0.028, 7.489], [1.91, 1.939, 8.855], [-0.024, 1.935, 10.255], [-0.023, 3.877, 0.663], [1.928, 3.87, 2.06], [1.932, 5.828, 3.438], [-0.003, 5.805, 4.785], [0.005, 3.876, 6.142], [1.928, 3.898, 7.489], [1.91, 5.801, 8.855], [0.003, 5.806, 10.229], [3.846, -0.007, 0.703], [5.811, -0.029, 2.043], [5.808, 1.96, 3.44], [3.846, 1.934, 4.812], [3.874, -0.008, 6.153], [5.813, -0.0, 7.505], [5.83, 1.931, 8.857], [3.896, 1.935, 10.258], [3.893, 3.879, 0.703], [5.812, 3.898, 2.044], [5.809, 5.782, 3.439], [3.873, 5.805, 4.786], [3.866, 3.876, 6.153], [5.813, 3.87, 7.504], [5.829, 5.809, 8.855], [3.866, 5.806, 10.229]]}}, "superlattice_before_relaxing": {"cell_A": [[7.74, 0.0, 0.0], [0.0, 7.74, 0.0], [0.0, 0.0, 32.593]], "symbols": ["Si", "Si", "Si", "Si", "Si", "Si", "Si", "Si", "Si", "Si", "Si", "Si", "Si", "Si", "Si", "Si", "Si", "Si", "Si", "Si", "Si", "Si", "Si", "Si", "Si", "Si", "Si", "Si", "Si", "Si", "Si", "Si", "Si", "Si", "Si", "Si", "Si", "Si", "Si", "Si", "Si", "Si", "Si", "Si", "Si", "Si", "Si", "Si", "Si", "Si", "Si", "Si", "Si", "Si", "Ge", "Si", "Si", "Ge", "Si", "Si", "Si", "Si", "Si", "Si", "Si", "Ge", "Ge", "Si", "Si", "Si", "Si", "Ge", "Si", "Si", "Si", "Si", "Si", "Si", "Si", "Ge", "Si", "Si", "Si", "Si", "Si", "Ge", "Si", "Si", "Si", "Ge", "Ge", "Si", "Si", "Si", "Si", "Si"], "positions_A": [[0.0, 0.0, 0.675], [1.935, 0.0, 2.025], [1.935, 1.935, 3.375], [0.0, 1.935, 4.725], [0.0, 0.0, 6.075], [1.935, 0.0, 7.425], [1.935, 1.935, 8.775], [0.0, 1.935, 10.125], [0.0, 0.0, 11.475], [1.935, 0.0, 12.825], [1.935, 1.935, 14.175], [0.0, 1.935, 15.525], [0.0, 3.87, 0.675], [1.935, 3.87, 2.025], [1.935, 5.805, 3.375], [0.0, 5.805, 4.725], [0.0, 3.87, 6.075], [1.935, 3.87, 7.425], [1.935, 5.805, 8.775], [0.0, 5.805, 10.125], [0.0, 3.87, 11.475], [1.935, 3.87, 12.825], [1.935, 5.805, 14.175], [0.0, 5.805, 15.525], [3.87, 0.0, 0.675], [5.805, 0.0, 2.025], [5.805, 1.935, 3.375], [3.87, 1.935, 4.725], [3.87, 0.0, 6.075], [5.805, 0.0, 7.425], [5.805, 1.935, 8.775], [3.87, 1.935, 10.125], [3.87, 0.0, 11.475], [5.805, 0.0, 12.825], [5.805, 1.935, 14.175], [3.87, 1.935, 15.525], [3.87, 3.87, 0.675], [5.805, 3.87, 2.025], [5.805, 5.805, 3.375], [3.87, 5.805, 4.725], [3.87, 3.87, 6.075], [5.805, 3.87, 7.425], [5.805, 5.805, 8.775], [3.87, 5.805, 10.125], [3.87, 3.87, 11.475], [5.805, 3.87, 12.825], [5.805, 5.805, 14.175], [3.87, 5.805, 15.525], [0.023, 7.734, 16.863], [1.927, 7.739, 18.259], [1.932, 1.911, 19.64], [0.024, 1.934, 21.01], [7.737, 7.733, 22.342], [1.928, 7.712, 23.689], [1.91, 1.939, 25.055], [7.716, 1.935, 26.455], [7.717, 3.877, 16.863], [1.928, 3.87, 18.26], [1.932, 5.828, 19.638], [7.737, 5.805, 20.984], [0.005, 3.876, 22.341], [1.928, 3.898, 23.689], [1.91, 5.801, 25.054], [0.003, 5.806, 26.429], [3.846, 7.733, 16.902], [5.811, 7.711, 18.243], [5.808, 1.96, 19.64], [3.846, 1.934, 21.011], [3.874, 7.732, 22.353], [5.813, 7.74, 23.704], [5.83, 1.931, 25.057], [3.896, 1.935, 26.458], [3.893, 3.879, 16.903], [5.812, 3.898, 18.244], [5.809, 5.782, 19.639], [3.873, 5.805, 20.985], [3.866, 3.876, 22.352], [5.813, 3.87, 23.704], [5.829, 5.809, 25.055], [3.866, 5.806, 26.429], [0.023, 7.734, 27.791], [1.927, 7.739, 29.188], [1.932, 1.911, 30.568], [0.024, 1.934, 31.938], [7.717, 3.877, 27.792], [1.928, 3.87, 29.188], [1.932, 5.828, 30.567], [7.737, 5.805, 31.913], [3.846, 7.733, 27.831], [5.811, 7.711, 29.171], [5.808, 1.96, 30.569], [3.846, 1.934, 31.94], [3.893, 3.879, 27.831], [5.812, 3.898, 29.173], [5.809, 5.782, 30.567], [3.873, 5.805, 31.914]]}, "superlattice_after_relaxing": {"cell_A": [[7.74, 0.0, 0.0], [0.0, 7.74, 0.0], [0.0, 0.0, 32.593]], "symbols": ["Si", "Si", "Si", "Si", "Si", "Si", "Si", "Si", "Si", "Si", "Si", "Si", "Si", "Si", "Si", "Si", "Si", "Si", "Si", "Si", "Si", "Si", "Si", "Si", "Si", "Si", "Si", "Si", "Si", "Si", "Si", "Si", "Si", "Si", "Si", "Si", "Si", "Si", "Si", "Si", "Si", "Si", "Si", "Si", "Si", "Si", "Si", "Si", "Si", "Si", "Si", "Si", "Si", "Si", "Ge", "Si", "Si", "Ge", "Si", "Si", "Si", "Si", "Si", "Si", "Si", "Ge", "Ge", "Si", "Si", "Si", "Si", "Ge", "Si", "Si", "Si", "Si", "Si", "Si", "Si", "Ge", "Si", "Si", "Si", "Si", "Si", "Ge", "Si", "Si", "Si", "Ge", "Ge", "Si", "Si", "Si", "Si", "Si"], "positions_A": [[-0.0, -0.004, 0.684], [1.936, -0.005, 2.032], [1.936, 1.933, 3.379], [-0.001, 1.935, 4.727], [-0.001, 0.0, 6.078], [1.935, 0.0, 7.428], [1.935, 1.935, 8.778], [-0.001, 1.935, 10.128], [0.001, 0.001, 11.478], [1.935, 0.002, 12.831], [1.936, 1.941, 14.18], [0.001, 1.936, 15.531], [0.01, 3.873, 0.684], [1.936, 3.875, 2.04], [1.936, 5.806, 3.388], [-0.002, 5.805, 4.73], [-0.001, 3.869, 6.078], [1.935, 3.87, 7.428], [1.935, 5.805, 8.778], [-0.0, 5.805, 10.128], [-0.002, 3.87, 11.478], [1.935, 3.868, 12.822], [1.936, 5.8, 14.17], [0.006, 5.806, 15.524], [3.87, -0.004, 0.677], [5.803, -0.0, 2.03], [5.804, 1.936, 3.377], [3.87, 1.935, 4.729], [3.871, 0.0, 6.079], [5.805, 0.0, 7.429], [5.805, 1.935, 8.778], [3.87, 1.935, 10.127], [3.869, 0.001, 11.478], [5.805, 0.001, 12.825], [5.804, 1.93, 14.182], [3.87, 1.936, 15.532], [3.859, 3.873, 0.677], [5.803, 3.869, 2.021], [5.804, 5.803, 3.377], [3.872, 5.805, 4.731], [3.87, 3.869, 6.079], [5.805, 3.87, 7.429], [5.805, 5.805, 8.778], [3.87, 5.805, 10.128], [3.872, 3.87, 11.478], [5.805, 3.87, 12.834], [5.804, 5.811, 14.18], [3.864, 5.806, 15.524], [0.029, 7.737, 16.875], [1.937, 7.739, 18.26], [1.937, 1.911, 19.64], [0.025, 1.934, 21.005], [7.736, 7.732, 22.336], [1.928, 7.712, 23.683], [1.909, 1.939, 25.05], [7.715, 1.935, 26.451], [7.722, 3.874, 16.875], [1.937, 3.87, 18.26], [1.936, 5.828, 19.637], [7.736, 5.805, 20.976], [0.003, 3.877, 22.335], [1.928, 3.899, 23.683], [1.91, 5.802, 25.049], [0.003, 5.805, 26.424], [3.841, 7.737, 16.873], [5.803, 7.716, 18.233], [5.804, 1.96, 19.639], [3.846, 1.934, 21.014], [3.875, 7.732, 22.351], [5.814, 7.739, 23.7], [5.83, 1.931, 25.051], [3.897, 1.935, 26.455], [3.888, 3.875, 16.873], [5.803, 3.893, 18.234], [5.804, 5.781, 19.628], [3.875, 5.805, 20.985], [3.868, 3.877, 22.351], [5.814, 3.87, 23.7], [5.83, 5.809, 25.05], [3.867, 5.805, 26.425], [0.023, 7.733, 27.786], [1.925, 7.739, 29.184], [1.929, 1.911, 30.563], [0.025, 1.934, 31.939], [7.716, 3.878, 27.786], [1.926, 3.87, 29.184], [1.929, 5.828, 30.563], [7.743, 5.804, 31.921], [3.846, 7.732, 27.83], [5.813, 7.708, 29.17], [5.81, 1.96, 30.565], [3.844, 1.934, 31.929], [3.894, 3.88, 27.83], [5.814, 3.9, 29.172], [5.811, 5.781, 30.573], [3.867, 5.804, 31.91]]}, "run_times": ["r²SCAN+rVV10 relaxation of a strained layer in VASP, 2 runs (4 to 32 atoms): 59 to 981 s each on 16 vCPUs (AMD EPYC, Intel Xeon).", "r²SCAN and HSE06 levels of a strained layer in VASP, 2 runs (4 to 32 atoms): 18 to 750 s each on 16 vCPUs (Intel Xeon).", "r²SCAN levels of a strained layer, without and with spin–orbit coupling, in VASP, 2 runs (4 to 32 atoms): 22 to 452 s each on 16 vCPUs (AMD EPYC, Intel Xeon).", "r²SCAN relaxation of the superlattice in VASP (96 atoms): 567 s on 60 vCPUs (Intel Xeon)."]}